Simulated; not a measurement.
{"material": "amorphous Sc₀.₉Al₀.₁O₁.₅ on 4H-SiC", "family": "amorphous insulators on GaN and silicon carbide", "design": {"channel": "4H-SiC", "host": "Sc", "guest": "Al", "share": 0.1, "nitrogen": 0}, "what": "one periodic stack of amorphous Sc₀.₉Al₀.₁O₁.₅ and 4H-SiC(0001), with two interfaces", "formula": "Al4Sc36C120H24O72Si120", "method": "Quenched from the melt with the learned potential PET-MAD, and partly relaxed in r²SCAN with the channel's inner planes held. The barriers use this stack's line-up, HSE06 edges for the channel, and dielectric-dependent PBE0 edges for the vibrating glass. The channel is two mirrored halves, whose backs are capped with hydrogen and face each other across a gap.", "check_against_measurements": {"summary": "Barriers for holes were compared with 18 photoemission values from three groups, mostly of simple oxides on GaN. A change of insulator within one group's values was 0.63 eV off, against 1.03 eV for predicting no change, but among the metal oxides alone it was hardly better than predicting no change. Barriers for electrons failed the same check (1.6 eV off, no better than no change), and oxynitrides, the interface's own dipole and the other properties are unchecked.", "properties": {"barrier for holes": {"bar": "missed, with an error in a change of 0.63 eV, where 0.5 was allowed and predicting no change gives 1.03", "least_change_taken_as_resolved": "0.65 eV"}}, "failed": {"barrier for electrons": "an error in a change of 1.63 eV, against a bar of 0.50 and 1.60 for predicting no change"}}, "known_limit": "Against 12 measured cases on GaN and SiC, ten of this method's conduction edges were within about 0.8 eV, as often high as low. MgO's was about 3 eV too low, and that of an oxide of Al and Ti 1.5 eV too high. So a change in the barrier for electrons between insulators was no better than predicting none.", "caveats": ["By our own rule, a cell is partly crystallised if its cations' strongest Bragg peak is over half a perfect crystal's. Glassy ones have 0.15 to 0.4 of it, and some lie between.", "The hybrid's gaps of these glasses can miss those of real films by about 2 eV either way. Silica's is 9.9 eV against a measured 8.9 (Afanas'ev and Stesmans, 2000), and MgO's barriers on GaN are 2.3 eV for holes and 0.1 for electrons, against a measured 1.2 and 2.8 (Supardan and colleagues, 2019)."], "quench_ps": 13.8, "partly_crystallised": false, "strongest_bragg_peak_of_the_cations": 0.426, "barriers_ev": {"electrons": 0.691, "holes": 2.131}, "r2scan_gap_at_one_k_point_ev": 1.723, "largest_force_left_ev_angstrom": 0.111, "structure_from_learned_potential": {"lattice_angstrom": [[9.228, 5.328, 0.0], [-9.228, 5.328, 0.0], [0.0, 0.0, 46.308]], "sites_fractional": [["Si", 0.0048, 0.5098, 0.5919], ["Si", 0.1673, 0.8408, 0.5921], ["Si", 0.0042, 0.0096, 0.592], ["Si", 0.1753, 0.3439, 0.5912], ["Si", 0.3383, 0.6761, 0.5914], ["Si", 0.3386, 0.1758, 0.5912], ["Si", 0.5033, 0.5071, 0.5917], ["Si", 0.6696, 0.8387, 0.5917], ["Si", 0.5052, 0.0072, 0.5924], ["Si", 0.6713, 0.3401, 0.592], ["Si", 0.836, 0.6729, 0.5926], ["Si", 0.837, 0.1736, 0.5915], ["C", 0.1693, 0.6746, 0.5783], ["C", 0.3366, 0.0063, 0.5791], ["C", 0.1715, 0.1747, 0.578], ["C", 0.3383, 0.508, 0.5777], ["C", 0.5041, 0.841, 0.578], ["C", 0.505, 0.3402, 0.5782], ["C", 0.6698, 0.6715, 0.5786], ["C", 0.8369, 0.0069, 0.5783], ["C", 0.6708, 0.1735, 0.5782], ["C", 0.837, 0.5063, 0.5786], ["C", 0.001, 0.8401, 0.5786], ["C", 0.0051, 0.341, 0.5791], ["Si", 0.1668, 0.668, 0.5375], ["Si", 0.3338, 0.0008, 0.5378], ["Si", 0.1674, 0.168, 0.5373], ["Si", 0.3342, 0.5012, 0.5372], ["Si", 0.5006, 0.8347, 0.5375], ["Si", 0.5009, 0.3344, 0.5374], ["Si", 0.6671, 0.6673, 0.5376], ["Si", 0.8338, 0.0011, 0.5375], ["Si", 0.6672, 0.1676, 0.5375], ["Si", 0.8339, 0.501, 0.5376], ["Si", 0.9998, 0.8343, 0.5377], ["Si", 0.0008, 0.3346, 0.5376], ["C", 0.1667, 0.5, 0.5239], ["C", 0.3333, 0.8333, 0.5239], ["C", 0.1667, 1.0, 0.5239], ["C", 0.3333, 0.3333, 0.5239], ["C", 0.5, 0.6667, 0.5239], ["C", 0.5, 0.1667, 0.5239], ["C", 0.6667, 0.5, 0.5239], ["C", 0.8333, 0.8333, 0.5239], ["C", 0.6667, 1.0, 0.5239], ["C", 0.8333, 0.3333, 0.5239], ["C", 0.0, 0.6667, 0.5239], ["C", 0.0, 0.1667, 0.5239], ["Si", 0.1667, 0.5, 0.483], ["Si", 0.3333, 0.8333, 0.483], ["Si", 0.1667, 1.0, 0.483], ["Si", 0.3333, 0.3333, 0.483], ["Si", 0.5, 0.6667, 0.483], ["Si", 0.5, 0.1667, 0.483], ["Si", 0.6667, 0.5, 0.483], ["Si", 0.8333, 0.8333, 0.483], ["Si", 0.6667, 1.0, 0.483], ["Si", 0.8333, 0.3333, 0.483], ["Si", 0.0, 0.6667, 0.483], ["Si", 0.0, 0.1667, 0.483], ["C", 0.1667, 0.6667, 0.4694], ["C", 0.3333, 0.0, 0.4694], ["C", 0.1667, 0.1667, 0.4694], ["C", 0.3333, 0.5, 0.4694], ["C", 0.5, 0.8333, 0.4694], ["C", 0.5, 0.3333, 0.4694], ["C", 0.6667, 0.6667, 0.4694], ["C", 0.8333, 0.0, 0.4694], ["C", 0.6667, 0.1667, 0.4694], ["C", 0.8333, 0.5, 0.4694], ["C", 0.0, 0.8333, 0.4694], ["C", 0.0, 0.3333, 0.4694], ["Si", 0.1667, 0.6667, 0.4287], ["Si", 0.3333, 0.0, 0.4287], ["Si", 0.1667, 0.1667, 0.4287], ["Si", 0.3333, 0.5, 0.4287], ["Si", 0.5, 0.8333, 0.4287], ["Si", 0.5, 0.3333, 0.4287], ["Si", 0.6667, 0.6667, 0.4287], ["Si", 0.8333, 0.0, 0.4287], ["Si", 0.6667, 0.1667, 0.4287], ["Si", 0.8333, 0.5, 0.4287], ["Si", 0.0, 0.8333, 0.4287], ["Si", 0.0, 0.3333, 0.4287], ["C", 1.0, 0.5, 0.4152], ["C", 0.1667, 0.8333, 0.4152], ["C", 0.0, 0.0, 0.4152], ["C", 0.1667, 0.3333, 0.4152], ["C", 0.3333, 0.6667, 0.4152], ["C", 0.3333, 0.1667, 0.4152], ["C", 0.5, 0.5, 0.4152], ["C", 0.6667, 0.8333, 0.4152], ["C", 0.5, 1.0, 0.4152], ["C", 0.6667, 0.3333, 0.4152], ["C", 0.8333, 0.6667, 0.4152], ["C", 0.8333, 0.1667, 0.4152], ["Si", 1.0, 0.5, 0.3743], ["Si", 0.1667, 0.8333, 0.3743], ["Si", 0.0, 0.0, 0.3743], ["Si", 0.1667, 0.3333, 0.3743], ["Si", 0.3333, 0.6667, 0.3743], ["Si", 0.3333, 0.1667, 0.3743], ["Si", 0.5, 0.5, 0.3743], ["Si", 0.6667, 0.8333, 0.3743], ["Si", 0.5, 1.0, 0.3743], ["Si", 0.6667, 0.3333, 0.3743], ["Si", 0.8333, 0.6667, 0.3743], ["Si", 0.8333, 0.1667, 0.3743], ["C", 0.1667, 0.6667, 0.3607], ["C", 0.3333, 0.0, 0.3607], ["C", 0.1667, 0.1667, 0.3607], ["C", 0.3333, 0.5, 0.3607], ["C", 0.5, 0.8333, 0.3607], ["C", 0.5, 0.3333, 0.3607], ["C", 0.6667, 0.6667, 0.3607], ["C", 0.8333, 0.0, 0.3607], ["C", 0.6667, 0.1667, 0.3607], ["C", 0.8333, 0.5, 0.3607], ["C", 0.0, 0.8333, 0.3607], ["C", 0.0, 0.3333, 0.3607], ["H", 0.1667, 0.6667, 0.3376], ["H", 0.3333, 0.0, 0.3376], ["H", 0.1667, 0.1667, 0.3376], ["H", 0.3333, 0.5, 0.3376], ["H", 0.5, 0.8333, 0.3376], ["H", 0.5, 0.3333, 0.3376], ["H", 0.6667, 0.6667, 0.3376], ["H", 0.8333, 0.0, 0.3376], ["H", 0.6667, 0.1667, 0.3376], ["H", 0.8333, 0.5, 0.3376], ["H", 0.0, 0.8333, 0.3376], ["H", 0.0, 0.3333, 0.3376], ["Si", 0.0015, 0.4998, 0.999], ["Si", 0.1646, 0.8334, 0.0002], ["Si", 0.9948, 0.9987, 0.9994], ["Si", 0.1662, 0.3342, 0.9986], ["Si", 0.3294, 0.6648, 0.998], ["Si", 0.3293, 0.1635, 0.0009], ["Si", 0.4992, 0.4991, 0.9983], ["Si", 0.6635, 0.8333, 0.9978], ["Si", 0.4948, 0.9951, 0.0019], ["Si", 0.6669, 0.3339, 0.0012], ["Si", 0.8339, 0.6709, 0.9994], ["Si", 0.8291, 0.1642, 0.9981], ["C", 0.165, 0.6662, 0.0131], ["C", 0.3302, 0.9992, 0.0145], ["C", 0.1645, 0.1671, 0.0129], ["C", 0.3323, 0.5002, 0.0125], ["C", 0.4961, 0.8292, 0.0132], ["C", 0.4981, 0.3316, 0.0132], ["C", 0.665, 0.6667, 0.0123], ["C", 0.8297, 0.9994, 0.013], ["C", 0.664, 0.1654, 0.0135], ["C", 0.8343, 0.5013, 0.0129], ["C", 0.9992, 0.8345, 0.0137], ["C", 0.9982, 0.3318, 0.0122], ["Si", 0.1665, 0.6664, 0.054], ["Si", 0.3326, 0.9999, 0.0549], ["Si", 0.1662, 0.167, 0.0541], ["Si", 0.3333, 0.5005, 0.0536], ["Si", 0.4993, 0.8319, 0.054], ["Si", 0.4995, 0.3331, 0.0543], ["Si", 0.6663, 0.667, 0.0536], ["Si", 0.8325, 0.9998, 0.0538], ["Si", 0.6666, 0.1664, 0.0544], ["Si", 0.8339, 0.5005, 0.0541], ["Si", 0.9996, 0.8335, 0.0542], ["Si", 0.9998, 0.3329, 0.0537], ["C", 0.1667, 0.5, 0.0678], ["C", 0.3333, 0.8333, 0.0678], ["C", 0.1667, 1.0, 0.0678], ["C", 0.3333, 0.3333, 0.0678], ["C", 0.5, 0.6667, 0.0678], ["C", 0.5, 0.1667, 0.0678], ["C", 0.6667, 0.5, 0.0678], ["C", 0.8333, 0.8333, 0.0678], ["C", 0.6667, 1.0, 0.0678], ["C", 0.8333, 0.3333, 0.0678], ["C", 0.0, 0.6667, 0.0678], ["C", 0.0, 0.1667, 0.0678], ["Si", 0.1667, 0.5, 0.1087], ["Si", 0.3333, 0.8333, 0.1087], ["Si", 0.1667, 1.0, 0.1087], ["Si", 0.3333, 0.3333, 0.1087], ["Si", 0.5, 0.6667, 0.1087], ["Si", 0.5, 0.1667, 0.1087], ["Si", 0.6667, 0.5, 0.1087], ["Si", 0.8333, 0.8333, 0.1087], ["Si", 0.6667, 1.0, 0.1087], ["Si", 0.8333, 0.3333, 0.1087], ["Si", 0.0, 0.6667, 0.1087], ["Si", 0.0, 0.1667, 0.1087], ["C", 0.1667, 0.6667, 0.1224], ["C", 0.3333, 0.0, 0.1224], ["C", 0.1667, 0.1667, 0.1224], ["C", 0.3333, 0.5, 0.1224], ["C", 0.5, 0.8333, 0.1224], ["C", 0.5, 0.3333, 0.1224], ["C", 0.6667, 0.6667, 0.1224], ["C", 0.8333, 0.0, 0.1224], ["C", 0.6667, 0.1667, 0.1224], ["C", 0.8333, 0.5, 0.1224], ["C", 0.0, 0.8333, 0.1224], ["C", 0.0, 0.3333, 0.1224], ["Si", 0.1667, 0.6667, 0.1631], ["Si", 0.3333, 0.0, 0.1631], ["Si", 0.1667, 0.1667, 0.1631], ["Si", 0.3333, 0.5, 0.1631], ["Si", 0.5, 0.8333, 0.1631], ["Si", 0.5, 0.3333, 0.1631], ["Si", 0.6667, 0.6667, 0.1631], ["Si", 0.8333, 0.0, 0.1631], ["Si", 0.6667, 0.1667, 0.1631], ["Si", 0.8333, 0.5, 0.1631], ["Si", 0.0, 0.8333, 0.1631], ["Si", 0.0, 0.3333, 0.1631], ["C", 1.0, 0.5, 0.1766], ["C", 0.1667, 0.8333, 0.1766], ["C", 0.0, 0.0, 0.1766], ["C", 0.1667, 0.3333, 0.1766], ["C", 0.3333, 0.6667, 0.1766], ["C", 0.3333, 0.1667, 0.1766], ["C", 0.5, 0.5, 0.1766], ["C", 0.6667, 0.8333, 0.1766], ["C", 0.5, 1.0, 0.1766], ["C", 0.6667, 0.3333, 0.1766], ["C", 0.8333, 0.6667, 0.1766], ["C", 0.8333, 0.1667, 0.1766], ["Si", 1.0, 0.5, 0.2175], ["Si", 0.1667, 0.8333, 0.2175], ["Si", 0.0, 0.0, 0.2175], ["Si", 0.1667, 0.3333, 0.2175], ["Si", 0.3333, 0.6667, 0.2175], ["Si", 0.3333, 0.1667, 0.2175], ["Si", 0.5, 0.5, 0.2175], ["Si", 0.6667, 0.8333, 0.2175], ["Si", 0.5, 1.0, 0.2175], ["Si", 0.6667, 0.3333, 0.2175], ["Si", 0.8333, 0.6667, 0.2175], ["Si", 0.8333, 0.1667, 0.2175], ["C", 0.1667, 0.6667, 0.2311], ["C", 0.3333, 0.0, 0.2311], ["C", 0.1667, 0.1667, 0.2311], ["C", 0.3333, 0.5, 0.2311], ["C", 0.5, 0.8333, 0.2311], ["C", 0.5, 0.3333, 0.2311], ["C", 0.6667, 0.6667, 0.2311], ["C", 0.8333, 0.0, 0.2311], ["C", 0.6667, 0.1667, 0.2311], ["C", 0.8333, 0.5, 0.2311], ["C", 0.0, 0.8333, 0.2311], ["C", 0.0, 0.3333, 0.2311], ["H", 0.1667, 0.6667, 0.2542], ["H", 0.3333, 0.0, 0.2542], ["H", 0.1667, 0.1667, 0.2542], ["H", 0.3333, 0.5, 0.2542], ["H", 0.5, 0.8333, 0.2542], ["H", 0.5, 0.3333, 0.2542], ["H", 0.6667, 0.6667, 0.2542], ["H", 0.8333, 0.0, 0.2542], ["H", 0.6667, 0.1667, 0.2542], ["H", 0.8333, 0.5, 0.2542], ["H", 0.0, 0.8333, 0.2542], ["H", 0.0, 0.3333, 0.2542], ["O", 0.9933, 0.5141, 0.8542], ["Sc", 0.337, 0.3362, 0.9391], ["Sc", 0.0846, 0.6227, 0.8192], ["O", 0.5201, 0.0222, 0.6277], ["Sc", 0.3154, 0.8246, 0.9365], ["O", 0.1215, 0.2401, 0.7847], ["O", 0.4912, 0.4804, 0.9635], ["Sc", 0.2662, 0.875, 0.7092], ["O", 0.671, 0.8427, 0.6265], ["O", 0.3703, 0.2935, 0.7409], ["O", 0.7175, 0.4966, 0.7395], ["O", 0.7388, 0.697, 0.6915], ["Al", 0.8045, 0.4462, 0.7669], ["Sc", 0.1974, 0.5402, 0.6536], ["Sc", 0.0066, 0.1838, 0.892], ["O", 0.2912, 0.6974, 0.7305], ["O", 0.006, 0.6727, 0.7269], ["Sc", 0.2418, 0.3781, 0.817], ["O", 0.3729, 0.1165, 0.8524], ["O", 0.0088, 0.5172, 0.6281], ["O", 0.204, 0.5388, 0.8051], ["O", 0.8141, 0.1599, 0.9632], ["Sc", 0.5126, 0.1391, 0.8829], ["Sc", 0.3517, 0.6388, 0.773], ["O", 0.8398, 0.521, 0.6772], ["O", 0.4195, 0.378, 0.8383], ["O", 0.1956, 0.8865, 0.9097], ["Sc", 0.4019, 0.9643, 0.7703], ["O", 0.6755, 0.341, 0.6278], ["O", 0.3425, 0.4996, 0.6787], ["O", 0.1644, 0.6728, 0.68], ["Sc", 0.5118, 0.1664, 0.9451], ["O", 0.0168, 0.3664, 0.6759], ["O", 0.5321, 0.0264, 0.9151], ["O", 0.1575, 0.4088, 0.7322], ["Sc", 0.6612, 0.9782, 0.6526], ["O", 0.2286, 0.8122, 0.7922], ["O", 0.6438, 0.3783, 0.7888], ["O", 0.8798, 0.5473, 0.9026], ["O", 0.5536, 0.8754, 0.6895], ["Al", 0.8662, 0.4028, 0.8795], ["O", 0.3827, 0.1196, 0.7938], ["O", 0.9954, 0.9961, 0.9646], ["O", 0.077, 0.9562, 0.7936], ["O", 0.1756, 0.8458, 0.9648], ["O", 0.4772, 0.0131, 0.7302], ["Sc", 0.1513, 0.4788, 0.9312], ["Sc", 0.5311, 0.4526, 0.7614], ["O", 0.311, 0.6614, 0.9624], ["Sc", 0.221, 0.9659, 0.823], ["O", 0.6715, 0.3372, 0.9647], ["Sc", 0.1767, 0.0189, 0.6542], ["Sc", 0.2498, 0.3112, 0.7111], ["O", 0.0376, 0.8733, 0.6826], ["O", 0.1529, 0.8469, 0.6275], ["O", 0.498, 0.5001, 0.6272], ["Sc", 0.6589, 0.0637, 0.7133], ["Sc", 0.1308, 0.9868, 0.9379], ["O", 0.8243, 0.022, 0.9016], ["Sc", 0.0696, 0.5276, 0.717], ["Al", 0.354, 0.3622, 0.6508], ["O", 0.2185, 0.9522, 0.7446], ["Sc", 0.5062, 0.1801, 0.6569], ["O", 0.0033, 0.4993, 0.9629], ["Sc", 0.4439, 0.6798, 0.7058], ["Sc", 0.3091, 0.2822, 0.8764], ["O", 0.8875, 0.3578, 0.7479], ["Sc", 0.0061, 0.1858, 0.6544], ["Sc", 0.0074, 0.698, 0.6574], ["O", 0.1756, 0.3426, 0.9627], ["O", 0.8433, 0.6726, 0.9642], ["Sc", 0.0432, 0.7909, 0.767], ["O", 0.1371, 0.2516, 0.8541], ["O", 0.2845, 0.4191, 0.9065], ["O", 0.836, 0.6666, 0.6281], ["O", 0.4967, 0.3571, 0.6717], ["O", 0.2179, 0.6569, 0.9084], ["O", 0.0197, 0.0327, 0.6272], ["Sc", 0.6881, 0.8381, 0.7609], ["O", 0.5185, 0.8489, 0.7778], ["O", 0.0786, 0.1253, 0.7292], ["Sc", 0.9944, 0.2387, 0.7533], ["O", 0.1615, 0.1426, 0.9096], ["O", 0.841, 0.1789, 0.6277], ["O", 0.3269, 0.155, 0.9638], ["O", 0.4632, 0.2548, 0.9102], ["Sc", 0.2103, 0.1233, 0.766], ["Sc", 0.0873, 0.702, 0.886], ["O", 0.4151, 0.5027, 0.7874], ["O", 0.1909, 0.3562, 0.6274], ["O", 0.6579, 0.8407, 0.963], ["O", 0.6883, 0.2904, 0.863], ["O", 0.9641, 0.3434, 0.9026], ["O", 0.9409, 0.5925, 0.7869], ["O", 0.1962, 0.21, 0.6714], ["O", 0.3379, 0.0219, 0.6771], ["O", 0.3342, 0.6755, 0.626], ["O", 0.3438, 0.1885, 0.6272], ["Al", 0.8275, 0.6472, 0.7185], ["O", 0.4808, 0.9883, 0.9665], ["Sc", 0.8399, 0.3549, 0.6564], ["Sc", 0.8409, 0.5152, 0.9445], ["Sc", 0.5261, 0.2857, 0.8249], ["O", 0.8491, 0.0387, 0.6791], ["O", 0.7909, 0.0266, 0.7406], ["O", 0.8594, 0.8021, 0.7433], ["Sc", 0.6722, 0.5517, 0.6596], ["Sc", 0.9177, 0.9444, 0.7079], ["Sc", 0.7088, 0.0001, 0.9355], ["O", 0.1371, 0.7941, 0.847], ["O", 0.6769, 0.1768, 0.6765], ["O", 0.5376, 0.657, 0.741]]}, "structure_after_r2scan": {"lattice_angstrom": [[9.228, 5.328, 0.0], [-9.228, 5.328, 0.0], [0.0, 0.0, 46.308]], "sites_fractional": [["Si", 0.0031, 0.5047, 0.592], ["Si", 0.1659, 0.8359, 0.592], ["Si", 0.0019, 0.0045, 0.5922], ["Si", 0.1723, 0.3378, 0.5912], ["Si", 0.3373, 0.672, 0.5912], ["Si", 0.3358, 0.1701, 0.5914], ["Si", 0.4997, 0.5017, 0.5915], ["Si", 0.6682, 0.8352, 0.5924], ["Si", 0.5036, 0.003, 0.5926], ["Si", 0.6696, 0.3363, 0.5923], ["Si", 0.8346, 0.6685, 0.5924], ["Si", 0.8351, 0.1693, 0.592], ["C", 0.168, 0.6703, 0.5784], ["C", 0.3351, 0.0022, 0.5792], ["C", 0.1694, 0.17, 0.5782], ["C", 0.3355, 0.5034, 0.5777], ["C", 0.5031, 0.8376, 0.5782], ["C", 0.5028, 0.3357, 0.5785], ["C", 0.6677, 0.6678, 0.579], ["C", 0.8352, 0.0032, 0.5787], ["C", 0.6694, 0.1701, 0.5787], ["C", 0.8356, 0.5022, 0.5787], ["C", 0.9997, 0.8363, 0.5787], ["C", 0.0031, 0.3366, 0.5792], ["Si", 0.1665, 0.6673, 0.5375], ["Si", 0.3336, 0.0001, 0.5378], ["Si", 0.1671, 0.1671, 0.5374], ["Si", 0.3338, 0.5004, 0.5372], ["Si", 0.5006, 0.8343, 0.5376], ["Si", 0.5006, 0.3336, 0.5375], ["Si", 0.6667, 0.6668, 0.5378], ["Si", 0.8335, 0.0004, 0.5377], ["Si", 0.6671, 0.1671, 0.5377], ["Si", 0.8337, 0.5002, 0.5376], ["Si", 0.9995, 0.8337, 0.5377], ["Si", 0.0005, 0.3338, 0.5377], ["C", 0.1667, 0.5, 0.5239], ["C", 0.3333, 0.8333, 0.5239], ["C", 0.1667, 1.0, 0.5239], ["C", 0.3333, 0.3333, 0.5239], ["C", 0.5, 0.6667, 0.5239], ["C", 0.5, 0.1667, 0.5239], ["C", 0.6667, 0.5, 0.5239], ["C", 0.8333, 0.8333, 0.5239], ["C", 0.6667, 1.0, 0.5239], ["C", 0.8333, 0.3333, 0.5239], ["C", 0.0, 0.6667, 0.5239], ["C", 0.0, 0.1667, 0.5239], ["Si", 0.1667, 0.5, 0.483], ["Si", 0.3333, 0.8333, 0.483], ["Si", 0.1667, 1.0, 0.483], ["Si", 0.3333, 0.3333, 0.483], ["Si", 0.5, 0.6667, 0.483], ["Si", 0.5, 0.1667, 0.483], ["Si", 0.6667, 0.5, 0.483], ["Si", 0.8333, 0.8333, 0.483], ["Si", 0.6667, 1.0, 0.483], ["Si", 0.8333, 0.3333, 0.483], ["Si", 0.0, 0.6667, 0.483], ["Si", 0.0, 0.1667, 0.483], ["C", 0.1667, 0.6667, 0.4694], ["C", 0.3333, 0.0, 0.4694], ["C", 0.1667, 0.1667, 0.4694], ["C", 0.3333, 0.5, 0.4694], ["C", 0.5, 0.8333, 0.4694], ["C", 0.5, 0.3333, 0.4694], ["C", 0.6667, 0.6667, 0.4694], ["C", 0.8333, 0.0, 0.4694], ["C", 0.6667, 0.1667, 0.4694], ["C", 0.8333, 0.5, 0.4694], ["C", 0.0, 0.8333, 0.4694], ["C", 0.0, 0.3333, 0.4694], ["Si", 0.1667, 0.6667, 0.4287], ["Si", 0.3333, 0.0, 0.4287], ["Si", 0.1667, 0.1667, 0.4287], ["Si", 0.3333, 0.5, 0.4287], ["Si", 0.5, 0.8333, 0.4287], ["Si", 0.5, 0.3333, 0.4287], ["Si", 0.6667, 0.6667, 0.4287], ["Si", 0.8333, 0.0, 0.4287], ["Si", 0.6667, 0.1667, 0.4287], ["Si", 0.8333, 0.5, 0.4287], ["Si", 0.0, 0.8333, 0.4287], ["Si", 0.0, 0.3333, 0.4287], ["C", 1.0, 0.5, 0.4152], ["C", 0.1667, 0.8333, 0.4152], ["C", 0.0, 0.0, 0.4152], ["C", 0.1667, 0.3333, 0.4152], ["C", 0.3333, 0.6667, 0.4152], ["C", 0.3333, 0.1667, 0.4152], ["C", 0.5, 0.5, 0.4152], ["C", 0.6667, 0.8333, 0.4152], ["C", 0.5, 1.0, 0.4152], ["C", 0.6667, 0.3333, 0.4152], ["C", 0.8333, 0.6667, 0.4152], ["C", 0.8333, 0.1667, 0.4152], ["Si", 1.0, 0.5, 0.3743], ["Si", 0.1667, 0.8333, 0.3743], ["Si", 0.0, 0.0, 0.3743], ["Si", 0.1667, 0.3333, 0.3743], ["Si", 0.3333, 0.6667, 0.3743], ["Si", 0.3333, 0.1667, 0.3743], ["Si", 0.5, 0.5, 0.3743], ["Si", 0.6667, 0.8333, 0.3743], ["Si", 0.5, 1.0, 0.3743], ["Si", 0.6667, 0.3333, 0.3743], ["Si", 0.8333, 0.6667, 0.3743], ["Si", 0.8333, 0.1667, 0.3743], ["C", 0.1667, 0.6667, 0.3607], ["C", 0.3333, 0.0, 0.3607], ["C", 0.1667, 0.1667, 0.3607], ["C", 0.3333, 0.5, 0.3607], ["C", 0.5, 0.8333, 0.3607], ["C", 0.5, 0.3333, 0.3607], ["C", 0.6667, 0.6667, 0.3607], ["C", 0.8333, 0.0, 0.3607], ["C", 0.6667, 0.1667, 0.3607], ["C", 0.8333, 0.5, 0.3607], ["C", 0.0, 0.8333, 0.3607], ["C", 0.0, 0.3333, 0.3607], ["H", 0.1667, 0.6667, 0.3376], ["H", 0.3333, 0.0, 0.3376], ["H", 0.1667, 0.1667, 0.3376], ["H", 0.3333, 0.5, 0.3376], ["H", 0.5, 0.8333, 0.3376], ["H", 0.5, 0.3333, 0.3376], ["H", 0.6667, 0.6667, 0.3376], ["H", 0.8333, 0.0, 0.3376], ["H", 0.6667, 0.1667, 0.3376], ["H", 0.8333, 0.5, 0.3376], ["H", 0.0, 0.8333, 0.3376], ["H", 0.0, 0.3333, 0.3376], ["Si", 0.0004, 0.4967, 0.9993], ["Si", 0.1646, 0.8308, 0.0004], ["Si", 0.9951, 0.9961, 0.9997], ["Si", 0.1654, 0.3314, 0.9996], ["Si", 0.3288, 0.6624, 0.9985], ["Si", 0.3296, 0.1602, 0.001], ["Si", 0.4984, 0.4963, 0.999], ["Si", 0.6631, 0.8298, 0.9986], ["Si", 0.4947, 0.9929, 0.0019], ["Si", 0.6647, 0.3296, 0.0008], ["Si", 0.8333, 0.6673, 0.9993], ["Si", 0.8277, 0.1604, 0.9983], ["C", 0.1641, 0.6637, 0.0132], ["C", 0.33, 0.9964, 0.0146], ["C", 0.1647, 0.1645, 0.013], ["C", 0.3321, 0.4982, 0.0128], ["C", 0.496, 0.8273, 0.0134], ["C", 0.4975, 0.329, 0.0133], ["C", 0.6649, 0.6638, 0.0125], ["C", 0.8298, 0.9968, 0.0132], ["C", 0.6636, 0.163, 0.0135], ["C", 0.8327, 0.4976, 0.0127], ["C", 0.9986, 0.8315, 0.0136], ["C", 0.9971, 0.3289, 0.0123], ["Si", 0.1662, 0.666, 0.0541], ["Si", 0.3325, 0.9994, 0.0549], ["Si", 0.1663, 0.1664, 0.0541], ["Si", 0.3333, 0.5002, 0.0538], ["Si", 0.4991, 0.8316, 0.0541], ["Si", 0.4994, 0.3325, 0.0543], ["Si", 0.6663, 0.6664, 0.0537], ["Si", 0.8325, 0.9994, 0.0538], ["Si", 0.6664, 0.166, 0.0543], ["Si", 0.8334, 0.4997, 0.054], ["Si", 0.9995, 0.8329, 0.0542], ["Si", 0.9994, 0.3323, 0.0537], ["C", 0.1667, 0.5, 0.0678], ["C", 0.3333, 0.8333, 0.0678], ["C", 0.1667, 1.0, 0.0678], ["C", 0.3333, 0.3333, 0.0678], ["C", 0.5, 0.6667, 0.0678], ["C", 0.5, 0.1667, 0.0678], ["C", 0.6667, 0.5, 0.0678], ["C", 0.8333, 0.8333, 0.0678], ["C", 0.6667, 1.0, 0.0678], ["C", 0.8333, 0.3333, 0.0678], ["C", 0.0, 0.6667, 0.0678], ["C", 0.0, 0.1667, 0.0678], ["Si", 0.1667, 0.5, 0.1087], ["Si", 0.3333, 0.8333, 0.1087], ["Si", 0.1667, 1.0, 0.1087], ["Si", 0.3333, 0.3333, 0.1087], ["Si", 0.5, 0.6667, 0.1087], ["Si", 0.5, 0.1667, 0.1087], ["Si", 0.6667, 0.5, 0.1087], ["Si", 0.8333, 0.8333, 0.1087], ["Si", 0.6667, 1.0, 0.1087], ["Si", 0.8333, 0.3333, 0.1087], ["Si", 0.0, 0.6667, 0.1087], ["Si", 0.0, 0.1667, 0.1087], ["C", 0.1667, 0.6667, 0.1224], ["C", 0.3333, 0.0, 0.1224], ["C", 0.1667, 0.1667, 0.1224], ["C", 0.3333, 0.5, 0.1224], ["C", 0.5, 0.8333, 0.1224], ["C", 0.5, 0.3333, 0.1224], ["C", 0.6667, 0.6667, 0.1224], ["C", 0.8333, 0.0, 0.1224], ["C", 0.6667, 0.1667, 0.1224], ["C", 0.8333, 0.5, 0.1224], ["C", 0.0, 0.8333, 0.1224], ["C", 0.0, 0.3333, 0.1224], ["Si", 0.1667, 0.6667, 0.1631], ["Si", 0.3333, 0.0, 0.1631], ["Si", 0.1667, 0.1667, 0.1631], ["Si", 0.3333, 0.5, 0.1631], ["Si", 0.5, 0.8333, 0.1631], ["Si", 0.5, 0.3333, 0.1631], ["Si", 0.6667, 0.6667, 0.1631], ["Si", 0.8333, 0.0, 0.1631], ["Si", 0.6667, 0.1667, 0.1631], ["Si", 0.8333, 0.5, 0.1631], ["Si", 0.0, 0.8333, 0.1631], ["Si", 0.0, 0.3333, 0.1631], ["C", 1.0, 0.5, 0.1766], ["C", 0.1667, 0.8333, 0.1766], ["C", 0.0, 0.0, 0.1766], ["C", 0.1667, 0.3333, 0.1766], ["C", 0.3333, 0.6667, 0.1766], ["C", 0.3333, 0.1667, 0.1766], ["C", 0.5, 0.5, 0.1766], ["C", 0.6667, 0.8333, 0.1766], ["C", 0.5, 1.0, 0.1766], ["C", 0.6667, 0.3333, 0.1766], ["C", 0.8333, 0.6667, 0.1766], ["C", 0.8333, 0.1667, 0.1766], ["Si", 1.0, 0.5, 0.2175], ["Si", 0.1667, 0.8333, 0.2175], ["Si", 0.0, 0.0, 0.2175], ["Si", 0.1667, 0.3333, 0.2175], ["Si", 0.3333, 0.6667, 0.2175], ["Si", 0.3333, 0.1667, 0.2175], ["Si", 0.5, 0.5, 0.2175], ["Si", 0.6667, 0.8333, 0.2175], ["Si", 0.5, 1.0, 0.2175], ["Si", 0.6667, 0.3333, 0.2175], ["Si", 0.8333, 0.6667, 0.2175], ["Si", 0.8333, 0.1667, 0.2175], ["C", 0.1667, 0.6667, 0.2311], ["C", 0.3333, 0.0, 0.2311], ["C", 0.1667, 0.1667, 0.2311], ["C", 0.3333, 0.5, 0.2311], ["C", 0.5, 0.8333, 0.2311], ["C", 0.5, 0.3333, 0.2311], ["C", 0.6667, 0.6667, 0.2311], ["C", 0.8333, 0.0, 0.2311], ["C", 0.6667, 0.1667, 0.2311], ["C", 0.8333, 0.5, 0.2311], ["C", 0.0, 0.8333, 0.2311], ["C", 0.0, 0.3333, 0.2311], ["H", 0.1667, 0.6667, 0.2542], ["H", 0.3333, 0.0, 0.2542], ["H", 0.1667, 0.1667, 0.2542], ["H", 0.3333, 0.5, 0.2542], ["H", 0.5, 0.8333, 0.2542], ["H", 0.5, 0.3333, 0.2542], ["H", 0.6667, 0.6667, 0.2542], ["H", 0.8333, 0.0, 0.2542], ["H", 0.6667, 0.1667, 0.2542], ["H", 0.8333, 0.5, 0.2542], ["H", 0.0, 0.8333, 0.2542], ["H", 0.0, 0.3333, 0.2542], ["O", 0.997, 0.4762, 0.8548], ["Sc", 0.3328, 0.3284, 0.9414], ["Sc", 0.0757, 0.5674, 0.8178], ["O", 0.5168, 0.016, 0.628], ["Sc", 0.3128, 0.8142, 0.9363], ["O", 0.1181, 0.1775, 0.7845], ["O", 0.4893, 0.4756, 0.9642], ["Sc", 0.3371, 0.8582, 0.7039], ["O", 0.67, 0.839, 0.6272], ["O", 0.3614, 0.2477, 0.7385], ["O", 0.7064, 0.4444, 0.7365], ["O", 0.6889, 0.6549, 0.6916], ["Al", 0.792, 0.3884, 0.7632], ["Sc", 0.2005, 0.5294, 0.652], ["Sc", 0.0001, 0.163, 0.8927], ["O", 0.3116, 0.6657, 0.7285], ["O", 0.9834, 0.5957, 0.7257], ["Sc", 0.2331, 0.3214, 0.8162], ["O", 0.4037, 0.0365, 0.8436], ["O", 0.0066, 0.5078, 0.6284], ["O", 0.1947, 0.481, 0.8031], ["O", 0.8102, 0.1512, 0.9634], ["Sc", 0.5105, 0.1042, 0.8809], ["Sc", 0.3457, 0.5778, 0.7707], ["O", 0.8284, 0.515, 0.6773], ["O", 0.3986, 0.3006, 0.8385], ["O", 0.1807, 0.8654, 0.9089], ["Sc", 0.3997, 0.9068, 0.7674], ["O", 0.6732, 0.338, 0.6285], ["O", 0.3318, 0.4764, 0.679], ["O", 0.1709, 0.6636, 0.6788], ["Sc", 0.5085, 0.1564, 0.9434], ["O", 0.0146, 0.3568, 0.6765], ["O", 0.5214, 0.0001, 0.9153], ["O", 0.1519, 0.3727, 0.7358], ["Sc", 0.6466, 0.964, 0.6544], ["O", 0.2243, 0.7553, 0.7903], ["O", 0.637, 0.329, 0.7863], ["O", 0.8848, 0.5296, 0.9024], ["O", 0.5185, 0.8391, 0.6865], ["Al", 0.8721, 0.3791, 0.8815], ["O", 0.3717, 0.0672, 0.7879], ["O", 0.9978, 0.9938, 0.9649], ["O", 0.0717, 0.8951, 0.7875], ["O", 0.1761, 0.8419, 0.9649], ["O", 0.5121, 0.9966, 0.7313], ["Sc", 0.1491, 0.4691, 0.9322], ["Sc", 0.5249, 0.4021, 0.7594], ["O", 0.3097, 0.6571, 0.963], ["Sc", 0.2182, 0.9083, 0.8183], ["O", 0.6655, 0.3288, 0.9641], ["Sc", 0.1689, 0.0014, 0.6549], ["Sc", 0.2448, 0.2826, 0.7112], ["O", 0.0109, 0.8473, 0.6797], ["O", 0.152, 0.8376, 0.6275], ["O", 0.4883, 0.488, 0.6272], ["Sc", 0.7073, 0.0899, 0.7177], ["Sc", 0.1241, 0.9719, 0.938], ["O", 0.8218, 0.9997, 0.903], ["Sc", 0.1052, 0.5164, 0.7136], ["Al", 0.3436, 0.3422, 0.65], ["O", 0.2299, 0.8894, 0.74], ["Sc", 0.502, 0.1684, 0.6572], ["O", 0.0007, 0.4941, 0.9631], ["Sc", 0.4877, 0.6509, 0.7018], ["Sc", 0.3074, 0.2755, 0.8797], ["O", 0.8338, 0.2566, 0.7473], ["Sc", 0.9951, 0.1675, 0.6551], ["Sc", 0.0079, 0.6847, 0.6563], ["O", 0.1742, 0.3374, 0.9636], ["O", 0.8435, 0.6656, 0.9641], ["Sc", 0.0451, 0.7292, 0.7621], ["O", 0.1325, 0.2315, 0.8556], ["O", 0.2954, 0.4162, 0.9076], ["O", 0.8341, 0.658, 0.6279], ["O", 0.4875, 0.3417, 0.6714], ["O", 0.2177, 0.6443, 0.9085], ["O", 0.0141, 0.0224, 0.6276], ["Sc", 0.6826, 0.7855, 0.7613], ["O", 0.5136, 0.7911, 0.7777], ["O", 0.0729, 0.0879, 0.7276], ["Sc", 0.9951, 0.1904, 0.7548], ["O", 0.16, 0.1358, 0.911], ["O", 0.8395, 0.1751, 0.6284], ["O", 0.3288, 0.1498, 0.9638], ["O", 0.4507, 0.2241, 0.9067], ["Sc", 0.2065, 0.0617, 0.761], ["Sc", 0.0852, 0.6817, 0.8847], ["O", 0.411, 0.4456, 0.7877], ["O", 0.1849, 0.3438, 0.6277], ["O", 0.6562, 0.832, 0.9638], ["O", 0.6991, 0.2539, 0.868], ["O", 0.9695, 0.3262, 0.906], ["O", 0.9372, 0.5277, 0.7834], ["O", 0.1863, 0.1913, 0.6712], ["O", 0.3349, 0.0069, 0.6769], ["O", 0.3359, 0.67, 0.6259], ["O", 0.3372, 0.1781, 0.6275], ["Al", 0.8135, 0.5929, 0.7141], ["O", 0.4804, 0.9855, 0.9665], ["Sc", 0.836, 0.3434, 0.6567], ["Sc", 0.838, 0.5066, 0.9444], ["Sc", 0.5056, 0.2197, 0.8197], ["O", 0.8353, 0.0285, 0.6819], ["O", 0.7865, 0.9711, 0.7402], ["O", 0.8574, 0.7505, 0.7387], ["Sc", 0.6613, 0.5319, 0.6561], ["Sc", 0.9016, 0.9092, 0.708], ["Sc", 0.7052, 0.9872, 0.9364], ["O", 0.1163, 0.7474, 0.8436], ["O", 0.6749, 0.1684, 0.6776], ["O", 0.5328, 0.6031, 0.742]]}, "definitions": "The barrier for holes is the channel's valence edge less the insulator's, and that for electrons is the insulator's conduction edge less the channel's. By our own rule, the glass's valence edge passes over one filled level for every 20 anions, which in oxides usually puts it 0.2 to 0.7 eV under the highest, and with nitrogen can put it further. Its conduction edge passes over up to as many empty levels that are spread over fewer than ten atoms.", "run_times": ["r²SCAN and HSE06 on the channel's crystal (8 atoms): 8 s on 16 vCPUs (Intel Xeon).", "melt, quench and vibrations of the glass with PET-MAD, 6 runs (105 atoms): 1,690 to 1,758 s each on 4 vCPUs (AMD EPYC).", "r²SCAN relaxation of the glass in the DFT code, 6 runs (105 atoms): 90 to 302 s each on 16 vCPUs (AMD EPYC, Intel Xeon).", "levels of the glass in the DFT code, once with HSE06 and twice with dielectric-dependent PBE0, 6 runs (105 atoms): 228 to 776 s each on 16 vCPUs (AMD EPYC, Intel Xeon).", "melt and quench of the insulator on the channel with PET-MAD, 10 runs (280 atoms): 780 to 4,178 s each on 16 vCPUs (AMD EPYC).", "r²SCAN relaxation of the stack in the DFT code, 10 runs (376 atoms): 167 to 543 s each on 16 vCPUs (AMD EPYC, Intel Xeon)."]}